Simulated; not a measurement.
{"formula": "MgNi2O4", "space_group": "Cm", "property": "band gap", "method": {"name": "HSE06, without phonons or spin–orbit coupling", "program": "dft", "known_error": "In our tests on 44 magnetic insulators of 3d metals, HSE06 missed the measured gap, mostly an edge of absorption, by 0.7 eV on average, and was usually too wide."}, "notes": ["The least direct gap is taken within one spin.", "HSE06 can hold up moments and open a false gap in a compound that is really a metal, as many with one d electron or a mixed valence are.", "Coordinates of k are in the reciprocal axes of the conventional cell.", "The remaining notes are on the crystal's structure and ground state.", "r²SCAN+U can choose the wrong magnetic order, or give one to a crystal that really has none.", "With a U, an order of the d orbitals can distort a crystal far more than it really does."], "caution": "The crystal's structure or ground state is in some doubt; see the notes after the results.", "structure": {"cell": {"a": 10.057, "b": 5.797, "c": 14.3, "beta": 90.88}, "sites": [["Mg", "2a", 0, 0, 0], ["Mg", "2a", 0.0059, 0, 0.6173], ["Mg", "2a", 0.0133, 0, 0.2349], ["Mg", "2a", 0.3337, 0, 0.6661], ["Mg", "2a", 0.3491, 0, 0.9006], ["Mg", "2a", 0.6634, 0, 0.3343], ["Ni", "2a", 0.1715, 0, 0.45], ["Ni", "2a", 0.3384, 0, 0.2833], ["Ni", "2a", 0.5066, 0, 0.117], ["Ni", "2a", 0.6745, 0, 0.9502], ["Ni", "2a", 0.6759, 0, 0.568], ["Ni", "2a", 0.8427, 0, 0.7837], ["Ni", "4b", 0.0916, 0.2493, 0.7834], ["Ni", "4b", 0.2565, 0.2501, 0.117], ["Ni", "4b", 0.42, 0.2496, 0.4505], ["O", "2a", 0.0192, 0, 0.3722], ["O", "2a", 0.1552, 0, 0.7143], ["O", "2a", 0.1922, 0, 0.1851], ["O", "2a", 0.323, 0, 0.5288], ["O", "2a", 0.3555, 0, 0.0378], ["O", "2a", 0.4835, 0, 0.3816], ["O", "2a", 0.5286, 0, 0.8518], ["O", "2a", 0.6575, 0, 0.1964], ["O", "2a", 0.6935, 0, 0.7041], ["O", "2a", 0.8206, 0, 0.0486], ["O", "2a", 0.855, 0, 0.5202], ["O", "2a", 0.9944, 0, 0.8628], ["O", "4b", 0.0837, 0.2274, 0.5215], ["O", "4b", 0.0949, 0.2764, 0.0455], ["O", "4b", 0.2537, 0.2763, 0.8547], ["O", "4b", 0.2588, 0.2233, 0.3783], ["O", "4b", 0.4183, 0.2241, 0.1884], ["O", "4b", 0.4302, 0.2739, 0.7121]], "relaxed_in": "r²SCAN+U (U = 2.4 eV on Ni)", "starting_structure": "a calculated one from the Materials Project"}, "values": {"band_gap_eV": 1.44, "gap_type": "indirect", "valence_top_at": "Γ", "conduction_bottom_at": "zone-boundary point k = (0.5, 0.5, 0)", "least_direct_gap_eV": 1.61, "least_direct_gap_at": "zone-boundary point k = (0.5, 0.5, 0)", "sizes_of_the_largest_moments_within_atomic_spheres_μB": {"Ni": 1.7, "O": 0.17}}, "ground_state": {"method": "r²SCAN+U", "program": "dft", "energy_above_hull_meV_per_atom": 44, "band_gap_eV": 0.19, "magnetic_order": "ferrimagnetic"}, "notes_on_the_results": {"notes": ["Both edges belong to the majority spin.", "The remaining notes are on the crystal's structure and ground state.", "The crystal's relaxation began in space group P3m1 with 42 atoms in the primitive cell, and didn't keep that symmetry.", "Another structure of this formula, one from our own calculations in space group Imma, lies 41 meV per atom below the crystal.", "In rougher runs, whose k-points may differ, another magnetic order lies only 3.9 meV per magnetic atom above the one that is given, and has a gap in r²SCAN+U that is about 0.3 eV wider."]}, "run_times": {"this_property": ["HSE06 single point with band energies, 2 runs (42 atoms, 24 k-points, spin-polarised): 2.5 min (bands at 3 k-points) and 2.7 min (bands at 7 k-points) on 32 vCPUs (AMD EPYC)."]}}